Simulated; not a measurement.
{"formula": "Ag2AuAsS4", "space_group": "I-4", "property": "phonon spectrum", "method": {"name": "harmonic phonons by finite displacements in r²SCAN", "program": "Our DFT code for the forces and phonopy 4.13 for the interpolation, with our own scripts for the force constants and sums", "known_error": "In our tests of r²SCAN, 11 of 136 crystals with a measured structure had an imaginary mode, and in 7 crystals whose lowest mode was at 20i to 73i cm⁻¹, VASP's lay within 9 cm⁻¹ of it."}, "notes": ["The force constants are from frozen waves at 4 distinct wavevectors, on a superlattice that is at least 11 Å across.", "The zone's boundary is listed only where a wave doubles the cell.", "The dispersion's lines are in the reciprocal axes of the conventional cell, and run from Γ up to the wave that doubles the primitive cell. A point with * is interpolated, which is least sure for the lowest branches, and can make a real mode imaginary. Without the LO–TO splitting, its longitudinal modes may be too low at ζ = 0, and any interpolated point is less sure.", "A negative frequency is an imaginary one.", "Wavevectors q are in the reciprocal axes of the conventional cell.", "The values leave out spin–orbit coupling.", "The remaining notes are on the crystal's structure and ground state.", "The ground state's two gaps alone don't show whether spin–orbit coupling has inverted the bands.", "r²SCAN puts Cu's and Ag's filled d levels too high, so such a compound's gap is typically 0.6 to 1.1 eV too narrow, and can close."], "caution": "Some of these results are doubtful; see the notes after them.", "values": {"has_imaginary_modes": true, "most_imaginary_frequency_cm-1": -40, "most_imaginary_at": "Γ", "highest_frequency_cm-1": 368, "optical_frequencies_at_gamma_cm-1": [-40, -40, 21, 41, 41, 58, 108, 108, 115, 209, 209, 216, 217, 217, 227, 251, 269, 323, 338, 338, 342], "frequencies_at_zone_boundary_cm-1": {"q = (0, 0, 1)": [-29, -29, -8, 23, 23, 51, 58, 58, 75, 125, 125, 129, 200, 200, 212, 220, 220, 232, 242, 266, 317, 346, 346, 368], "q = (1/2, 0, 1/2)": [-29, -27, 10, 32, 36, 43, 59, 64, 79, 110, 119, 130, 176, 205, 213, 228, 233, 238, 246, 251, 320, 339, 344, 360], "q = (1/2, 1/2, 0)": [-28, -23, 23, 32, 34, 42, 49, 53, 74, 125, 130, 131, 185, 192, 206, 214, 219, 240, 256, 268, 323, 347, 347, 353]}, "dispersion_cm-1": {"(ζ, 0, 0)": {"ζ = 0": [-40, -40, 0, 0, 0, 21, 41, 41, 58, 108, 108, 115, 209, 209, 216, 217, 217, 227, 251, 269, 323, 338, 338, 342], "ζ = 1/4*": [-34, -33, 15, 24, 27, 40, 46, 57, 62, 108, 113, 120, 187, 209, 212, 218, 229, 235, 249, 263, 321, 340, 340, 348], "ζ = 1/2*": [-29, -27, 15, 31, 34, 46, 57, 67, 79, 110, 120, 128, 175, 209, 212, 228, 234, 236, 246, 251, 319, 339, 347, 358], "ζ = 3/4*": [-28, -28, 7, 29, 31, 52, 56, 63, 76, 119, 122, 133, 185, 204, 216, 224, 227, 231, 244, 260, 317, 344, 352, 361], "ζ = 1": [-29, -29, -8, 23, 23, 51, 58, 58, 75, 125, 125, 129, 200, 200, 212, 220, 220, 232, 242, 266, 317, 346, 346, 368]}, "(ζ, ζ, 0)": {"ζ = 0": [-40, -40, 0, 0, 0, 21, 41, 41, 58, 108, 108, 115, 209, 209, 216, 217, 217, 227, 251, 269, 323, 338, 338, 342], "ζ = 1/8*": [-38, -35, 12, 18, 25, 34, 41, 48, 60, 107, 112, 118, 197, 207, 211, 216, 227, 233, 249, 267, 322, 339, 342, 343], "ζ = 1/4*": [-34, -28, 16, 29, 33, 40, 45, 63, 72, 107, 120, 125, 189, 199, 206, 220, 231, 238, 245, 266, 322, 340, 345, 350], "ζ = 3/8*": [-30, -24, 21, 32, 36, 40, 49, 58, 74, 119, 127, 131, 189, 193, 200, 219, 225, 237, 252, 267, 323, 343, 347, 353], "ζ = 1/2": [-28, -23, 23, 32, 34, 42, 49, 53, 74, 125, 130, 131, 185, 192, 206, 214, 219, 240, 256, 268, 323, 347, 347, 353]}, "(0, 0, ζ)": {"ζ = 0": [-40, -40, 0, 0, 0, 21, 41, 41, 58, 108, 108, 115, 209, 209, 216, 217, 217, 227, 251, 269, 323, 338, 338, 342], "ζ = 1/4*": [-38, -38, 11, 11, 18, 29, 43, 43, 58, 110, 110, 116, 208, 208, 215, 217, 217, 228, 250, 269, 320, 340, 340, 347], "ζ = 1/2*": [-34, -34, 13, 18, 18, 46, 50, 50, 62, 116, 116, 120, 205, 205, 213, 218, 218, 230, 247, 267, 318, 342, 342, 357], "ζ = 3/4*": [-31, -31, 3, 22, 22, 50, 56, 56, 71, 122, 122, 126, 202, 202, 212, 219, 219, 232, 244, 266, 317, 345, 345, 365], "ζ = 1": [-29, -29, -8, 23, 23, 51, 58, 58, 75, 125, 125, 129, 200, 200, 212, 220, 220, 232, 242, 266, 317, 346, 346, 368]}}, "density_of_states": {"bin_width_cm-1": 20, "percent_of_modes": [4, 9, 10, 6, 0, 5, 7, 0, 1, 5, 8, 11, 6, 3, 0, 2, 3, 11, 0], "percent_imaginary": 8.4}, "mean_frequency_cm-1": null, "zero_point_energy_meV_per_atom": null, "vibrational_entropy_J_per_K_mol_atoms": null, "isochoric_heat_capacity_J_per_K_mol_atoms": null}, "structure": {"cell": {"a": 5.722, "c": 11.01}, "sites": [["Ag", "2a", 0, 0, 0], ["Ag", "2c", 0, 0.5, 0.25], ["Au", "2b", 0, 0, 0.5], ["As", "2d", 0, 0.5, 0.75], ["S", "8g", 0.2195, 0.2724, 0.6335]], "relaxed_in": "r²SCAN", "starting_structure": "a calculated one from the Alexandria database"}, "ground_state": {"method": "r²SCAN", "program": "our DFT code", "energy_above_hull_meV_per_atom": 93, "magnetic_order": "none"}, "notes_on_the_results": {"notes": ["With so small a gap the electrons are smeared by 0.15 eV, as a metal's are, which can put some of them across it.", "The band gap in r²SCAN is too small for Born charges, so the LO–TO splitting is left out near Γ, and the top of each band of modes may be too low. So may the highest frequency, and any gap between the bands may be too wide or not be real.", "There are imaginary modes at 4 of the 4 wavevectors that were calculated. The lowest calculated mode is 40i cm⁻¹ at Γ. It has 54% of its kinetic energy on Au, 27% on Ag and 13% on S, and moves the atoms mostly perpendicular to c. So the crystal would distort at 0 K, unless zero-point motion prevents it. Heat can make such a structure stable, which harmonic phonons can't show.", "The sums over the modes don't count as values, since they need every mode to be real. With every imaginary mode, which is 8.4% of all, taken as a real one of the same size, the sums over the zone give a mean frequency of 162 cm⁻¹, a zero-point energy of 30.1 meV per atom, and at 298 K an entropy of 41.2 and a heat capacity of 23.2 J/(K·mol of atoms). The lowest gap in the spectrum runs from 79 to 106 cm⁻¹."]}, "run_times": {"this_property": ["Our DFT code, r²SCAN single point (8 atoms, 576 k-points): 65 s on 4 vCPUs (Intel Xeon).", "Our DFT code, r²SCAN single point, 58 runs: from 17 s (8 atoms, 576 k-points) to 1.8 min (16 atoms, 288 k-points) on 16 vCPUs, summing to 54 min.", "phonopy, phonon spectrum and thermal properties from given force constants (8 atoms): 2 s on 4 vCPUs (AMD EPYC).", "phonopy, phonon density of states from given force constants (8 atoms): 2 s on 4 vCPUs (AMD EPYC).", "phonopy, phonon dispersion from given force constants (8 atoms): 2 s on 4 vCPUs (AMD EPYC).", "Together these used 14 vCPU-hours."]}}